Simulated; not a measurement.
{"formula": "Li2MoO4", "space_group": "R-3", "property": "band gap", "method": {"name": "HSE06, without phonons or spin–orbit coupling, but for the values that name the coupling", "program": "dft"}, "notes": ["HSE06's band edges were sought on its k-mesh, at points where the ground state's bands lie at or near their edges, and where its own levels pointed to a narrower gap. So a place that symmetry doesn't fix is usually taken from those bands, and is only rough.", "Coordinates of k are in the reciprocal axes of the conventional cell."], "structure": {"cell": {"a": 14.309, "c": 9.535}, "sites": [["Li", "18f", 0.0191, 0.2116, 0.4138], ["Li", "18f", 0.0231, 0.2139, 0.0849], ["Mo", "18f", 0.0194, 0.215, 0.7493], ["O", "18f", 0.0014, 0.3282, 0.7482], ["O", "18f", 0.0876, 0.2138, 0.5952], ["O", "18f", 0.0896, 0.2152, 0.9028], ["O", "18f", 0.0985, 0.2086, 0.2498]], "relaxed_in": "r²SCAN", "starting_structure": "a measured one from the Crystallography Open Database"}, "values": {"band_gap_eV": 5.95, "gap_type": "indirect", "valence_top_at": "Γ", "conduction_bottom_at": "near zone-boundary point k = (1, 0, 0)", "least_direct_gap_eV": 5.99, "least_direct_gap_at": "near k = (0.83, −0.83, 0.02)", "band_gap_with_spin_orbit_eV": 5.94}, "ground_state": {"method": "r²SCAN", "program": "dft", "energy_above_hull_meV_per_atom": 0, "band_gap_eV": 4.84, "magnetic_order": "none"}, "notes_on_the_results": {"notes": ["The gap with spin–orbit coupling is HSE06's, less the 0.01 eV that the coupling takes from the gap in r²SCAN on this structure."], "on_the_method": {"known_error": "In our tests on 35 oxides of early transition metals to which it gave over 4 eV, HSE06's gap was always wider than the measured one, mostly an edge of absorption, by 1.0 eV on average."}}, "run_times": {"this_property": ["HSE06 single point with band energies (42 atoms, 3×3×3 k-mesh, bands at 5 k-points): 73 s on 16 vCPUs (AMD EPYC).", "r²SCAN+SOC single point with band energies (42 atoms, 3×3×3 k-mesh, with a search for the band edges over many further k-points): 26 s on 16 vCPUs (AMD EPYC).", "Together these used 26 vCPU-minutes.", "Of these, the runs added for a study of the band edges with spin–orbit coupling (methods run: r²SCAN+SOC) used 6.9 vCPU-minutes.", "A calculation may also rest on runs that weren't added for it."]}}